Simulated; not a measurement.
{"formula": "La3Y2NpN6", "space_group": "C2/m", "property": "altermagnetism and spin splitting", "method": {"name": "r²SCAN", "program": "dft", "known_error": "Its classing of a given order agreed with a second analysis for all 137 antiferromagnets in our tests, so it is as sure as the calculated order and structure."}, "notes": ["The values leave out spin–orbit coupling.", "The remaining notes are on the crystal's structure and ground state.", "A partly filled 5f shell has several states in r²SCAN, and a calculation can end in one that is up to 0.1 eV per atom above the lowest, with another gap and another ranking of the magnetic orders. In our tests, r²SCAN's volumes for metals with moments on uranium, plutonium or americium ran from 6% too small to 15% too large.", "The moments on neptunium are the spins alone, without the orbital moment, which opposes the spin and is usually as large or larger. The real moments on neptunium, and their order, may be quite different, and in many such metals they vanish.", "DFT can miss strong correlation in the 5f bands of neptunium, so the real states at the Fermi level may be quite different.", "r²SCAN can give a metal moments that are too large, or that the real one lacks, and can choose the wrong order."], "structure": {"cell": {"a": 6.204, "b": 10.741, "c": 6.287, "beta": 109.19}, "sites": [["La", "2a", 0, 0, 0], ["La", "4g", 0, 0.3317, 0], ["Y", "4h", 0, 0.1664, 0.5], ["Np", "2d", 0, 0.5, 0.5], ["N", "4i", 0.2513, 0, 0.7284], ["N", "8j", 0.2371, 0.3381, 0.7256]], "relaxed_in": "r²SCAN", "starting_structure": "a calculated one from the Alexandria database"}, "values": {"is_altermagnet": false, "largest_spin_moment_within_a_sphere_μB": 2.63}, "ground_state": {"method": "r²SCAN", "program": "dft", "energy_above_hull_meV_per_atom": 14, "magnetic_order": "antiferromagnetic"}, "notes_on_the_results": {"notes": ["In the calculated order, spins are opposed in 2/3 of the Np–Np pairs at 6.20 Å and in none at 6.29 Å. The real crystal's pattern can be another.", "It isn't an altermagnet, since a translation takes one spin's atoms to the other's, which makes the two spins' bands the same at every k-point. None of the orders that were searched is one."]}}